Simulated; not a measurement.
{"formula": "LaCdTl", "space_group": "P6_3/mmc", "property": "optical response and colour of a metal", "method": {"name": "r²SCAN", "program": "dft", "known_error": "In our tests on 21 metals, its reflectance near 633 nm missed the measured one by 4 percentage points in the median, but by 19 to 28 in copper, TiN and AuAl₂, and in an earlier test by 38 in VN."}, "notes": ["The spectrum is that of independent particles, without local fields or spin–orbit coupling. The free electrons' damping isn't calculated, but taken as 0.1 eV. The transitions between bands are smeared by 0.1 eV, and their lifetimes, which would smooth peaks and dips, are left out.", "A reflectance is a flat surface's at normal incidence, and the colour is that of its mirror reflection in daylight. They and ε are means over polarisations. The film is free-standing and has that mean ε, and the sunlight is AM1.5G. The sphere is far smaller than the wavelength, and a value for a range is a mean over photon energy. The dip is the lowest clear local minimum from 390 to 750 nm, and its place is only rough.", "These are the figures of the magnetic order that is given, and can change much with that order. The plasma energy and colour can be far off if the moments are false. r²SCAN misplaces the f levels of La, so the transitions from or to them are unreliable.", "The lowest plasmon is taken as the first energy at which ε₁ rises through zero with an ε₂ under 2, or under 5 if that zero is sharp. The strongest peak of energy loss can lie far higher. Over 8 eV ε₁ often grazes zero, so the plasmon can be many eV wide, and another zero could have counted. Its energy hasn't been tested against measurement.", "The remaining notes are on the crystal's structure and ground state.", "A real form can lie above another if it is made at high pressure or temperature. DFT can also misrank two forms, as r²SCAN puts rutile above anatase, and hcp Co above bcc."], "caution": "The crystal's structure or ground state is in some doubt; see the notes after the results.", "values": {"unscreened_plasma_energy_of_free_electrons_eV": 3.11, "least_unscreened_plasma_energy_over_polarisations_eV": 3.01, "polarisation_of_plasmon_and_onset": "none, as they are those of the mean ε", "lowest_plasmon_eV": 10.34, "interband_onset_eV": null, "reflectance_percent": {"450 nm": 46, "550 nm": 55, "633 nm": 55, "650 nm": 55}, "permittivity_at_633_nm": {"ε1": -1.1, "ε2": 20}, "dip_in_reflectance": {"wavelength_nm": 420, "reflectance_percent": 42}, "interband_ε2": {"0.5 eV": 64, "0.75 eV": 32, "1 eV": 32, "1.25 eV": 28, "1.5 eV": 25, "2 eV": 20, "3 eV": 12, "5 eV": 6.1}, "plasmonic_quality_−ε1/ε2_at_633_nm": 0.06, "colour_CIELAB": {"L*": 79, "a*": -3, "b*": 9, "C*": 9}, "sunlight_absorbed_by_an_opaque_piece_percent": 44, "daylight_through_a_10_nm_film_percent": 25, "width_of_hyperbolic_range_eV": 0.0, "absorption_of_a_small_sphere_in_water_um2_per_um3": {"400 to 700 nm": 18, "700 to 1350 nm": 5.3}, "mean_interband_ε2_from_800_to_2500_nm": 33}, "structure": {"cell": {"a": 5.012, "c": 7.811}, "sites": [["La", "2a", 0, 0, 0], ["Cd", "2c", "1/3", "2/3", 0.25], ["Tl", "2d", "1/3", "2/3", 0.75]], "relaxed_in": "r²SCAN", "starting_structure": "a calculated one from the Materials Project"}, "ground_state": {"method": "r²SCAN", "program": "dft", "energy_above_hull_meV_per_atom": 57, "magnetic_order": "ferromagnetic"}, "notes_on_the_results": {"notes": ["The free electrons' plasma energy is 3.11 eV (3.0 across c and 3.3 along c). The mean ε₁ first rises through zero at 0.77 eV, but with an ε₂ of 34 that is too damped to count as a plasmon. The lowest zero that is sharp, or has little loss, is the plasmon at 10.34 eV.", "Up to 8 eV, the mean ε₂ of the transitions between bands has local peaks of 66 at 0.5 eV and 14 at 3.3 eV. It is already over 1 at 0.3 eV, the lowest energy that is looked at, so no onset is given. A clear window, in which it stays under 1 just above the plasmon, is looked for only where the plasmon lies under 5 eV.", "Between 0.5 and 5 eV, a small sphere of it in water absorbs with its most prominent peak at 4.32 eV, where its cross-section for each volume is 53 μm² per μm³ and ε is −2.5 + 5.5i for the polarisation that absorbs most. By 5 eV that cross-section has risen further, to 67. The sphere's plasmon needs ε₁ near −3.5 and a small ε₂.", "From 0.58 eV to 1.28 eV, ε₁ is negative for one polarisation and positive for another, and that is the widest of several such stretches. But to count as hyperbolic it has to be larger in size than ε₂ in both, and no such range is 0.05 eV wide. Within that stretch it comes nearest at 0.80 eV, where ε is 19 + 31i across c and −32 + 37i along c.", "The remaining notes are on the crystal's structure and ground state.", "The crystal lies 57 meV per atom above another structure of this formula, one from OQMD in space group P6_3mc.", "DFT often gives a metal weak moments that the real one lacks, so this one's may not be real."]}, "run_times": {"this_property": ["r²SCAN single point with independent-particle optics (6 atoms, 700 k-points, 71 empty bands, spin-polarised): 24 min on 4 vCPUs (AMD EPYC)."]}}